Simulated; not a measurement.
{"material": "amorphous Lu₀.₈B₀.₂O₁.₅ on GaN", "family": "amorphous insulators on GaN and silicon carbide", "design": {"channel": "GaN", "host": "Lu", "guest": "B", "share": 0.2, "nitrogen": 0}, "what": "one periodic stack of amorphous Lu₀.₈B₀.₂O₁.₅ and GaN(0001), with two interfaces", "formula": "Ga120Lu35B9H18N120O75", "method": "Quenched from the melt with the learned potential PET-MAD, and partly relaxed in r²SCAN with the channel's inner planes held. The barriers use this stack's line-up, HSE06 edges for the channel, and dielectric-dependent PBE0 edges for the vibrating glass. The channel is two mirrored halves, whose backs are capped with hydrogen and face each other across a gap.", "check_against_measurements": {"summary": "Barriers for holes were compared with 18 photoemission values from three groups, mostly of simple oxides on GaN. A change of insulator within one group's values was 0.63 eV off, against 1.03 eV for predicting no change, but among the metal oxides alone it was hardly better than predicting no change. Barriers for electrons failed the same check (1.6 eV off, no better than no change), and oxynitrides, the interface's own dipole and the other properties are unchecked.", "properties": {"barrier for holes": {"bar": "missed, with an error in a change of 0.63 eV, where 0.5 was allowed and predicting no change gives 1.03", "least_change_taken_as_resolved": "0.65 eV"}}, "failed": {"barrier for electrons": "an error in a change of 1.63 eV, against a bar of 0.50 and 1.60 for predicting no change"}}, "known_limit": "Against 12 measured cases on GaN and SiC, ten of this method's conduction edges were within about 0.8 eV, as often high as low. MgO's was about 3 eV too low, and that of an oxide of Al and Ti 1.5 eV too high. So a change in the barrier for electrons between insulators was no better than predicting none.", "caveats": ["By our own rule, a cell is partly crystallised if its cations' strongest Bragg peak is over half a perfect crystal's. Glassy ones have 0.15 to 0.4 of it, and some lie between.", "The hybrid's gaps of these glasses can miss those of real films by about 2 eV either way. Silica's is 9.9 eV against a measured 8.9 (Afanas'ev and Stesmans, 2000), and MgO's barriers on GaN are 2.3 eV for holes and 0.1 for electrons, against a measured 1.2 and 2.8 (Supardan and colleagues, 2019)."], "quench_ps": 14.1, "partly_crystallised": false, "strongest_bragg_peak_of_the_cations": 0.311, "barriers_ev": {"electrons": 2.365, "holes": 0.637}, "r2scan_gap_at_one_k_point_ev": 1.763, "largest_force_left_ev_angstrom": 0.033, "structure_from_learned_potential": {"lattice_angstrom": [[9.567, 5.524, 0.0], [-9.567, 5.524, 0.0], [0.0, 0.0, 45.225]], "sites_fractional": [["Ga", 0.9987, 0.4934, 0.6168], ["Ga", 0.1625, 0.8328, 0.6199], ["Ga", 0.9975, 0.997, 0.6203], ["Ga", 0.1578, 0.3294, 0.6202], ["Ga", 0.3326, 0.6634, 0.6116], ["Ga", 0.3289, 0.1649, 0.6215], ["Ga", 0.4986, 0.4968, 0.6234], ["Ga", 0.67, 0.8316, 0.6219], ["Ga", 0.5003, 0.0049, 0.619], ["Ga", 0.6671, 0.333, 0.6222], ["Ga", 0.8335, 0.6627, 0.6214], ["Ga", 0.8358, 0.1678, 0.6196], ["N", 0.1658, 0.6656, 0.6054], ["N", 0.33, 0.9997, 0.6058], ["N", 0.1643, 0.1663, 0.6065], ["N", 0.3312, 0.4948, 0.6067], ["N", 0.5013, 0.8333, 0.6072], ["N", 0.4991, 0.3321, 0.6076], ["N", 0.6641, 0.6624, 0.6074], ["N", 0.8305, 0.9981, 0.6061], ["N", 0.6686, 0.1682, 0.6063], ["N", 0.8324, 0.4971, 0.6059], ["N", 0.9963, 0.8293, 0.6058], ["N", 0.999, 0.3295, 0.6033], ["Ga", 0.1649, 0.667, 0.5615], ["Ga", 0.3326, 0.0006, 0.5629], ["Ga", 0.1665, 0.1662, 0.5633], ["Ga", 0.3334, 0.4965, 0.5623], ["Ga", 0.5029, 0.8357, 0.5623], ["Ga", 0.5002, 0.3331, 0.564], ["Ga", 0.6664, 0.6658, 0.5639], ["Ga", 0.8334, 1.0, 0.5631], ["Ga", 0.668, 0.1682, 0.5631], ["Ga", 0.8319, 0.4995, 0.5629], ["Ga", 0.9988, 0.8326, 0.563], ["Ga", 0.9999, 0.3321, 0.5615], ["N", 0.0, 0.5, 0.5488], ["N", 0.1667, 0.8333, 0.5488], ["N", 0.0, 0.0, 0.5488], ["N", 0.1667, 0.3333, 0.5488], ["N", 0.3333, 0.6667, 0.5488], ["N", 0.3333, 0.1667, 0.5488], ["N", 0.5, 0.5, 0.5488], ["N", 0.6667, 0.8333, 0.5488], ["N", 0.5, 0.0, 0.5488], ["N", 0.6667, 0.3333, 0.5488], ["N", 0.8333, 0.6667, 0.5488], ["N", 0.8333, 0.1667, 0.5488], ["Ga", 0.0, 0.5, 0.5055], ["Ga", 0.1667, 0.8333, 0.5055], ["Ga", 0.0, 0.0, 0.5055], ["Ga", 0.1667, 0.3333, 0.5055], ["Ga", 0.3333, 0.6667, 0.5055], ["Ga", 0.3333, 0.1667, 0.5055], ["Ga", 0.5, 0.5, 0.5055], ["Ga", 0.6667, 0.8333, 0.5055], ["Ga", 0.5, 0.0, 0.5055], ["Ga", 0.6667, 0.3333, 0.5055], ["Ga", 0.8333, 0.6667, 0.5055], ["Ga", 0.8333, 0.1667, 0.5055], ["N", 0.1667, 0.6667, 0.4914], ["N", 0.3333, 1.0, 0.4914], ["N", 0.1667, 0.1667, 0.4914], ["N", 0.3333, 0.5, 0.4914], ["N", 0.5, 0.8333, 0.4914], ["N", 0.5, 0.3333, 0.4914], ["N", 0.6667, 0.6667, 0.4914], ["N", 0.8333, 1.0, 0.4914], ["N", 0.6667, 0.1667, 0.4914], ["N", 0.8333, 0.5, 0.4914], ["N", 0.0, 0.8333, 0.4914], ["N", 1.0, 0.3333, 0.4914], ["Ga", 0.1667, 0.6667, 0.4481], ["Ga", 0.3333, 1.0, 0.4481], ["Ga", 0.1667, 0.1667, 0.4481], ["Ga", 0.3333, 0.5, 0.4481], ["Ga", 0.5, 0.8333, 0.4481], ["Ga", 0.5, 0.3333, 0.4481], ["Ga", 0.6667, 0.6667, 0.4481], ["Ga", 0.8333, 1.0, 0.4481], ["Ga", 0.6667, 0.1667, 0.4481], ["Ga", 0.8333, 0.5, 0.4481], ["Ga", 0.0, 0.8333, 0.4481], ["Ga", 1.0, 0.3333, 0.4481], ["N", 0.0, 0.5, 0.434], ["N", 0.1667, 0.8333, 0.434], ["N", 0.0, 0.0, 0.434], ["N", 0.1667, 0.3333, 0.434], ["N", 0.3333, 0.6667, 0.434], ["N", 0.3333, 0.1667, 0.434], ["N", 0.5, 0.5, 0.434], ["N", 0.6667, 0.8333, 0.434], ["N", 0.5, 0.0, 0.434], ["N", 0.6667, 0.3333, 0.434], ["N", 0.8333, 0.6667, 0.434], ["N", 0.8333, 0.1667, 0.434], ["Ga", 0.0, 0.5, 0.3907], ["Ga", 0.1667, 0.8333, 0.3907], ["Ga", 0.0, 0.0, 0.3907], ["Ga", 0.1667, 0.3333, 0.3907], ["Ga", 0.3333, 0.6667, 0.3907], ["Ga", 0.3333, 0.1667, 0.3907], ["Ga", 0.5, 0.5, 0.3907], ["Ga", 0.6667, 0.8333, 0.3907], ["Ga", 0.5, 0.0, 0.3907], ["Ga", 0.6667, 0.3333, 0.3907], ["Ga", 0.8333, 0.6667, 0.3907], ["Ga", 0.8333, 0.1667, 0.3907], ["N", 0.1667, 0.6667, 0.3765], ["N", 0.3333, 1.0, 0.3765], ["N", 0.1667, 0.1667, 0.3765], ["N", 0.3333, 0.5, 0.3765], ["N", 0.5, 0.8333, 0.3765], ["N", 0.5, 0.3333, 0.3765], ["N", 0.6667, 0.6667, 0.3765], ["N", 0.8333, 1.0, 0.3765], ["N", 0.6667, 0.1667, 0.3765], ["N", 0.8333, 0.5, 0.3765], ["N", 0.0, 0.8333, 0.3765], ["N", 1.0, 0.3333, 0.3765], ["H", 0.3333, 1.0, 0.354], ["H", 0.1667, 0.1667, 0.354], ["H", 0.3333, 0.5, 0.354], ["H", 0.5, 0.8333, 0.354], ["H", 0.6667, 0.6667, 0.354], ["H", 0.6667, 0.1667, 0.354], ["H", 0.8333, 0.5, 0.354], ["H", 0.0, 0.8333, 0.354], ["H", 1.0, 0.3333, 0.354], ["Ga", 0.0015, 0.5004, 0.0012], ["Ga", 0.1665, 0.8376, 0.9982], ["Ga", 0.0003, 0.0059, 0.004], ["Ga", 0.1701, 0.3393, 0.9996], ["Ga", 0.3365, 0.6738, 0.0015], ["Ga", 0.3338, 0.1699, 0.9987], ["Ga", 0.5059, 0.5113, 0.0004], ["Ga", 0.6688, 0.8316, 0.0016], ["Ga", 0.4984, 0.9974, 0.0023], ["Ga", 0.6714, 0.3363, 0.9999], ["Ga", 0.836, 0.6665, 0.9999], ["Ga", 0.8349, 0.1649, 0.0028], ["N", 0.1684, 0.6724, 0.0139], ["N", 0.3338, 0.0034, 0.0137], ["N", 0.1704, 0.1723, 0.0143], ["N", 0.3371, 0.5068, 0.014], ["N", 0.5037, 0.8351, 0.0154], ["N", 0.5018, 0.3385, 0.0124], ["N", 0.6727, 0.6685, 0.0155], ["N", 0.8309, 0.998, 0.0163], ["N", 0.6663, 0.1661, 0.0138], ["N", 0.8353, 0.5008, 0.0149], ["N", 0.0015, 0.8371, 0.014], ["N", 0.001, 0.3328, 0.0149], ["Ga", 0.1668, 0.6679, 0.0573], ["Ga", 0.3325, 0.0003, 0.0572], ["Ga", 0.1682, 0.1682, 0.0576], ["Ga", 0.334, 0.5008, 0.0575], ["Ga", 0.5006, 0.8333, 0.0583], ["Ga", 0.5002, 0.3341, 0.0567], ["Ga", 0.6678, 0.6666, 0.058], ["Ga", 0.8325, 0.9992, 0.0588], ["Ga", 0.6666, 0.167, 0.0577], ["Ga", 0.8335, 0.5002, 0.0577], ["Ga", 0.0002, 0.8329, 0.0574], ["Ga", 0.0007, 0.3336, 0.0578], ["N", 0.0, 0.5, 0.0716], ["N", 0.1667, 0.8333, 0.0716], ["N", 0.0, 0.0, 0.0716], ["N", 0.1667, 0.3333, 0.0716], ["N", 0.3333, 0.6667, 0.0716], ["N", 0.3333, 0.1667, 0.0716], ["N", 0.5, 0.5, 0.0716], ["N", 0.6667, 0.8333, 0.0716], ["N", 0.5, 0.0, 0.0716], ["N", 0.6667, 0.3333, 0.0716], ["N", 0.8333, 0.6667, 0.0716], ["N", 0.8333, 0.1667, 0.0716], ["Ga", 0.0, 0.5, 0.1149], ["Ga", 0.1667, 0.8333, 0.1149], ["Ga", 0.0, 0.0, 0.1149], ["Ga", 0.1667, 0.3333, 0.1149], ["Ga", 0.3333, 0.6667, 0.1149], ["Ga", 0.3333, 0.1667, 0.1149], ["Ga", 0.5, 0.5, 0.1149], ["Ga", 0.6667, 0.8333, 0.1149], ["Ga", 0.5, 0.0, 0.1149], ["Ga", 0.6667, 0.3333, 0.1149], ["Ga", 0.8333, 0.6667, 0.1149], ["Ga", 0.8333, 0.1667, 0.1149], ["N", 0.1667, 0.6667, 0.129], ["N", 0.3333, 1.0, 0.129], ["N", 0.1667, 0.1667, 0.129], ["N", 0.3333, 0.5, 0.129], ["N", 0.5, 0.8333, 0.129], ["N", 0.5, 0.3333, 0.129], ["N", 0.6667, 0.6667, 0.129], ["N", 0.8333, 1.0, 0.129], ["N", 0.6667, 0.1667, 0.129], ["N", 0.8333, 0.5, 0.129], ["N", 0.0, 0.8333, 0.129], ["N", 1.0, 0.3333, 0.129], ["Ga", 0.1667, 0.6667, 0.1723], ["Ga", 0.3333, 1.0, 0.1723], ["Ga", 0.1667, 0.1667, 0.1723], ["Ga", 0.3333, 0.5, 0.1723], ["Ga", 0.5, 0.8333, 0.1723], ["Ga", 0.5, 0.3333, 0.1723], ["Ga", 0.6667, 0.6667, 0.1723], ["Ga", 0.8333, 1.0, 0.1723], ["Ga", 0.6667, 0.1667, 0.1723], ["Ga", 0.8333, 0.5, 0.1723], ["Ga", 0.0, 0.8333, 0.1723], ["Ga", 1.0, 0.3333, 0.1723], ["N", 0.0, 0.5, 0.1864], ["N", 0.1667, 0.8333, 0.1864], ["N", 0.0, 0.0, 0.1864], ["N", 0.1667, 0.3333, 0.1864], ["N", 0.3333, 0.6667, 0.1864], ["N", 0.3333, 0.1667, 0.1864], ["N", 0.5, 0.5, 0.1864], ["N", 0.6667, 0.8333, 0.1864], ["N", 0.5, 0.0, 0.1864], ["N", 0.6667, 0.3333, 0.1864], ["N", 0.8333, 0.6667, 0.1864], ["N", 0.8333, 0.1667, 0.1864], ["Ga", 0.0, 0.5, 0.2297], ["Ga", 0.1667, 0.8333, 0.2297], ["Ga", 0.0, 0.0, 0.2297], ["Ga", 0.1667, 0.3333, 0.2297], ["Ga", 0.3333, 0.6667, 0.2297], ["Ga", 0.3333, 0.1667, 0.2297], ["Ga", 0.5, 0.5, 0.2297], ["Ga", 0.6667, 0.8333, 0.2297], ["Ga", 0.5, 0.0, 0.2297], ["Ga", 0.6667, 0.3333, 0.2297], ["Ga", 0.8333, 0.6667, 0.2297], ["Ga", 0.8333, 0.1667, 0.2297], ["N", 0.1667, 0.6667, 0.2439], ["N", 0.3333, 1.0, 0.2439], ["N", 0.1667, 0.1667, 0.2439], ["N", 0.3333, 0.5, 0.2439], ["N", 0.5, 0.8333, 0.2439], ["N", 0.5, 0.3333, 0.2439], ["N", 0.6667, 0.6667, 0.2439], ["N", 0.8333, 1.0, 0.2439], ["N", 0.6667, 0.1667, 0.2439], ["N", 0.8333, 0.5, 0.2439], ["N", 0.0, 0.8333, 0.2439], ["N", 1.0, 0.3333, 0.2439], ["H", 0.3333, 1.0, 0.2664], ["H", 0.1667, 0.1667, 0.2664], ["H", 0.3333, 0.5, 0.2664], ["H", 0.5, 0.8333, 0.2664], ["H", 0.6667, 0.6667, 0.2664], ["H", 0.6667, 0.1667, 0.2664], ["H", 0.8333, 0.5, 0.2664], ["H", 0.0, 0.8333, 0.2664], ["H", 1.0, 0.3333, 0.2664], ["O", 0.1344, 0.3413, 0.6614], ["Lu", 0.2123, 0.8105, 0.7476], ["Lu", 0.0443, 0.5689, 0.8561], ["O", 0.4919, 0.0095, 0.6592], ["O", 0.0806, 0.1172, 0.7124], ["O", 0.0079, 0.6819, 0.7151], ["O", 0.6319, 0.2107, 0.7267], ["O", 0.4016, 0.846, 0.916], ["O", 0.8835, 0.1604, 0.8288], ["O", 0.4805, 0.4985, 0.6642], ["O", 0.8796, 0.1931, 0.6597], ["Lu", 0.3561, 0.6553, 0.8235], ["O", 0.1629, 0.4741, 0.8445], ["Lu", 0.8277, 0.617, 0.8035], ["O", 0.7471, 0.8593, 0.8584], ["O", 0.9067, 0.7822, 0.8946], ["O", 0.3348, 0.1787, 0.9574], ["O", 0.9791, 0.5364, 0.805], ["O", 0.5679, 0.2186, 0.8344], ["Lu", 0.9147, 0.2139, 0.8782], ["Lu", 0.8469, 0.0094, 0.688], ["O", 0.4243, 0.2836, 0.717], ["O", 0.3489, 0.7066, 0.9596], ["O", 0.6859, 0.8312, 0.6624], ["B", 0.4132, 0.8346, 0.9456], ["Lu", 0.0464, 0.9609, 0.8659], ["O", 0.8262, 0.6331, 0.6618], ["Lu", 0.6998, 0.6581, 0.878], ["O", 0.2949, 0.4723, 0.796], ["Lu", 0.9256, 0.9292, 0.7543], ["O", 0.8253, 0.1238, 0.962], ["O", 0.156, 0.0152, 0.9078], ["O", 0.0116, 0.7616, 0.8371], ["Lu", 0.7998, 0.2915, 0.8099], ["O", 0.1627, 0.6038, 0.7686], ["O", 0.5282, 0.739, 0.787], ["B", 0.6302, 0.7026, 0.7866], ["Lu", 0.6766, 0.1491, 0.9314], ["O", 0.4795, 0.9661, 0.9603], ["O", 0.4553, 0.625, 0.8611], ["O", 0.31, 0.9568, 0.7088], ["O", 0.1261, 0.3667, 0.9023], ["O", 0.7605, 0.5455, 0.7217], ["O", 0.0759, 0.1627, 0.8624], ["B", 0.8925, 0.651, 0.7325], ["O", 0.1809, 0.3601, 0.9598], ["O", 0.6879, 0.4833, 0.9047], ["O", 0.974, 0.3446, 0.7011], ["O", 0.2291, 0.973, 0.8366], ["Lu", 0.5098, 0.3668, 0.815], ["O", 0.9844, 0.0286, 0.9626], ["B", 0.48, 0.7559, 0.7163], ["O", 0.2242, 0.7556, 0.8312], ["Lu", 0.6676, 0.3195, 0.875], ["Lu", 0.1708, 0.2189, 0.9264], ["O", 0.5259, 0.6651, 0.7225], ["O", 0.3651, 0.3397, 0.9059], ["O", 0.16, 0.815, 0.6601], ["Lu", 0.6075, 0.0303, 0.7475], ["O", 0.3206, 0.3083, 0.8351], ["O", 0.1651, 0.8637, 0.9577], ["Lu", 0.5983, 0.3605, 0.7481], ["Lu", 0.0145, 0.254, 0.739], ["Lu", 0.122, 0.277, 0.8155], ["O", 0.0702, 0.1422, 0.7763], ["Lu", 0.5209, 0.3651, 0.9352], ["O", 0.5562, 0.8917, 0.7084], ["O", 0.5341, 0.5527, 0.9591], ["O", 0.5182, 0.183, 0.9108], ["O", 0.6712, 0.3302, 0.6634], ["O", 0.66, 0.8088, 0.9611], ["O", 0.9073, 0.704, 0.7603], ["O", 0.6075, 0.5699, 0.7844], ["O", 0.7161, 0.4066, 0.7875], ["O", 0.6577, 0.085, 0.7928], ["Lu", 0.2955, 0.4117, 0.8707], ["O", 0.8528, 0.6676, 0.9595], ["Lu", 0.2954, 0.3282, 0.6874], ["Lu", 0.0837, 0.9167, 0.6932], ["O", 0.1287, 0.9483, 0.7474], ["Lu", 0.1687, 0.5282, 0.9324], ["B", 0.1571, 0.8317, 0.8335], ["O", 0.8243, 0.3223, 0.9094], ["Lu", 0.8721, 0.5149, 0.9304], ["O", 0.7696, 0.8132, 0.7914], ["B", 0.9984, 0.3328, 0.6702], ["Lu", 0.3267, 0.0142, 0.9278], ["Lu", 0.2501, 0.1715, 0.75], ["B", 0.9053, 0.079, 0.9476], ["O", 0.3982, 0.9248, 0.7708], ["O", 0.8603, 0.369, 0.8542], ["O", 0.4257, 0.2316, 0.7778], ["Lu", 0.9834, 0.856, 0.9365], ["O", 0.3334, 0.7045, 0.719], ["Lu", 0.444, 0.0155, 0.8144], ["O", 0.01, 0.4977, 0.9613], ["O", 0.6911, 0.0637, 0.8901], ["O", 0.3215, 0.172, 0.6623], ["Lu", 0.8613, 0.4806, 0.6856], ["B", 0.049, 0.5049, 0.7839], ["Lu", 0.7197, 0.9545, 0.8192], ["O", 0.2431, 0.371, 0.733], ["O", 0.931, 0.0925, 0.9186], ["Lu", 0.3401, 0.8337, 0.6804], ["O", 0.5903, 0.6959, 0.9152], ["O", 0.9923, 0.984, 0.6601], ["Lu", 0.562, 0.8467, 0.8822], ["O", 0.9951, 0.3619, 0.7792], ["O", 0.999, 0.4581, 0.6565], ["O", 0.8193, 0.0517, 0.7379], ["O", 0.691, 0.5193, 0.8433], ["O", 0.0621, 0.6019, 0.9031], ["B", 0.596, 0.6866, 0.9452], ["Lu", 0.4924, 0.1699, 0.6874], ["Lu", 0.6754, 0.6611, 0.6875], ["O", 0.6812, 0.3326, 0.9594], ["O", 0.8603, 0.8367, 0.711], ["O", 0.5122, 0.8891, 0.838], ["Lu", 0.3399, 0.5606, 0.7549]]}, "structure_after_r2scan": {"lattice_angstrom": [[9.567, 5.524, 0.0], [-9.567, 5.524, 0.0], [0.0, 0.0, 45.225]], "sites_fractional": [["Ga", 0.998, 0.4938, 0.6167], ["Ga", 0.1627, 0.8333, 0.6198], ["Ga", 0.997, 0.9967, 0.6203], ["Ga", 0.1575, 0.3301, 0.6202], ["Ga", 0.3326, 0.663, 0.6116], ["Ga", 0.3285, 0.1649, 0.6216], ["Ga", 0.4986, 0.4969, 0.6235], ["Ga", 0.67, 0.831, 0.622], ["Ga", 0.5, 0.0043, 0.6191], ["Ga", 0.6668, 0.3328, 0.6223], ["Ga", 0.8331, 0.6621, 0.6217], ["Ga", 0.8358, 0.168, 0.6196], ["N", 0.1659, 0.6657, 0.6053], ["N", 0.3303, 0.0, 0.6057], ["N", 0.1639, 0.1668, 0.6065], ["N", 0.3312, 0.4947, 0.6064], ["N", 0.5012, 0.833, 0.6069], ["N", 0.4989, 0.332, 0.6075], ["N", 0.6642, 0.6623, 0.6072], ["N", 0.8302, 0.9982, 0.606], ["N", 0.6684, 0.168, 0.6062], ["N", 0.8317, 0.4969, 0.6057], ["N", 0.996, 0.8291, 0.6057], ["N", 0.9988, 0.33, 0.6032], ["Ga", 0.1648, 0.6671, 0.5618], ["Ga", 0.3326, 0.0008, 0.5631], ["Ga", 0.1664, 0.1663, 0.5635], ["Ga", 0.3335, 0.4964, 0.5625], ["Ga", 0.5031, 0.8358, 0.5625], ["Ga", 0.5002, 0.3331, 0.5642], ["Ga", 0.6665, 0.6657, 0.5641], ["Ga", 0.8333, 0.0, 0.5633], ["Ga", 0.668, 0.1684, 0.5633], ["Ga", 0.8317, 0.4995, 0.5631], ["Ga", 0.9986, 0.8325, 0.5632], ["Ga", 0.9999, 0.3321, 0.5616], ["N", 0.0, 0.5, 0.5488], ["N", 0.1667, 0.8333, 0.5488], ["N", 0.0, 0.0, 0.5488], ["N", 0.1667, 0.3333, 0.5488], ["N", 0.3333, 0.6667, 0.5488], ["N", 0.3333, 0.1667, 0.5488], ["N", 0.5, 0.5, 0.5488], ["N", 0.6667, 0.8333, 0.5488], ["N", 0.5, 0.0, 0.5488], ["N", 0.6667, 0.3333, 0.5488], ["N", 0.8333, 0.6667, 0.5488], ["N", 0.8333, 0.1667, 0.5488], ["Ga", 0.0, 0.5, 0.5055], ["Ga", 0.1667, 0.8333, 0.5055], ["Ga", 0.0, 0.0, 0.5055], ["Ga", 0.1667, 0.3333, 0.5055], ["Ga", 0.3333, 0.6667, 0.5055], ["Ga", 0.3333, 0.1667, 0.5055], ["Ga", 0.5, 0.5, 0.5055], ["Ga", 0.6667, 0.8333, 0.5055], ["Ga", 0.5, 0.0, 0.5055], ["Ga", 0.6667, 0.3333, 0.5055], ["Ga", 0.8333, 0.6667, 0.5055], ["Ga", 0.8333, 0.1667, 0.5055], ["N", 0.1667, 0.6667, 0.4914], ["N", 0.3333, 1.0, 0.4914], ["N", 0.1667, 0.1667, 0.4914], ["N", 0.3333, 0.5, 0.4914], ["N", 0.5, 0.8333, 0.4914], ["N", 0.5, 0.3333, 0.4914], ["N", 0.6667, 0.6667, 0.4914], ["N", 0.8333, 1.0, 0.4914], ["N", 0.6667, 0.1667, 0.4914], ["N", 0.8333, 0.5, 0.4914], ["N", 0.0, 0.8333, 0.4914], ["N", 1.0, 0.3333, 0.4914], ["Ga", 0.1667, 0.6667, 0.4481], ["Ga", 0.3333, 1.0, 0.4481], ["Ga", 0.1667, 0.1667, 0.4481], ["Ga", 0.3333, 0.5, 0.4481], ["Ga", 0.5, 0.8333, 0.4481], ["Ga", 0.5, 0.3333, 0.4481], ["Ga", 0.6667, 0.6667, 0.4481], ["Ga", 0.8333, 1.0, 0.4481], ["Ga", 0.6667, 0.1667, 0.4481], ["Ga", 0.8333, 0.5, 0.4481], ["Ga", 0.0, 0.8333, 0.4481], ["Ga", 1.0, 0.3333, 0.4481], ["N", 0.0, 0.5, 0.434], ["N", 0.1667, 0.8333, 0.434], ["N", 0.0, 0.0, 0.434], ["N", 0.1667, 0.3333, 0.434], ["N", 0.3333, 0.6667, 0.434], ["N", 0.3333, 0.1667, 0.434], ["N", 0.5, 0.5, 0.434], ["N", 0.6667, 0.8333, 0.434], ["N", 0.5, 0.0, 0.434], ["N", 0.6667, 0.3333, 0.434], ["N", 0.8333, 0.6667, 0.434], ["N", 0.8333, 0.1667, 0.434], ["Ga", 0.0, 0.5, 0.3907], ["Ga", 0.1667, 0.8333, 0.3907], ["Ga", 0.0, 0.0, 0.3907], ["Ga", 0.1667, 0.3333, 0.3907], ["Ga", 0.3333, 0.6667, 0.3907], ["Ga", 0.3333, 0.1667, 0.3907], ["Ga", 0.5, 0.5, 0.3907], ["Ga", 0.6667, 0.8333, 0.3907], ["Ga", 0.5, 0.0, 0.3907], ["Ga", 0.6667, 0.3333, 0.3907], ["Ga", 0.8333, 0.6667, 0.3907], ["Ga", 0.8333, 0.1667, 0.3907], ["N", 0.1667, 0.6667, 0.3765], ["N", 0.3333, 1.0, 0.3765], ["N", 0.1667, 0.1667, 0.3765], ["N", 0.3333, 0.5, 0.3765], ["N", 0.5, 0.8333, 0.3765], ["N", 0.5, 0.3333, 0.3765], ["N", 0.6667, 0.6667, 0.3765], ["N", 0.8333, 1.0, 0.3765], ["N", 0.6667, 0.1667, 0.3765], ["N", 0.8333, 0.5, 0.3765], ["N", 0.0, 0.8333, 0.3765], ["N", 1.0, 0.3333, 0.3765], ["H", 0.3333, 1.0, 0.354], ["H", 0.1667, 0.1667, 0.354], ["H", 0.3333, 0.5, 0.354], ["H", 0.5, 0.8333, 0.354], ["H", 0.6667, 0.6667, 0.354], ["H", 0.6667, 0.1667, 0.354], ["H", 0.8333, 0.5, 0.354], ["H", 0.0, 0.8333, 0.354], ["H", 1.0, 0.3333, 0.354], ["Ga", 0.0012, 0.5, 0.0007], ["Ga", 0.1661, 0.8369, 0.998], ["Ga", 0.0001, 0.0055, 0.004], ["Ga", 0.1699, 0.3386, 0.9995], ["Ga", 0.3362, 0.673, 0.0012], ["Ga", 0.3336, 0.1691, 0.9984], ["Ga", 0.506, 0.5113, 0.0002], ["Ga", 0.6689, 0.8314, 0.0016], ["Ga", 0.4981, 0.9967, 0.0019], ["Ga", 0.6714, 0.3361, 0.9995], ["Ga", 0.8358, 0.6657, 0.9997], ["Ga", 0.8348, 0.1647, 0.0026], ["N", 0.1684, 0.6717, 0.0138], ["N", 0.3339, 0.0028, 0.0137], ["N", 0.1706, 0.1718, 0.0144], ["N", 0.3371, 0.5066, 0.014], ["N", 0.5034, 0.8345, 0.0153], ["N", 0.5018, 0.3385, 0.0125], ["N", 0.6727, 0.6683, 0.0156], ["N", 0.8308, 0.998, 0.0164], ["N", 0.6661, 0.1655, 0.0138], ["N", 0.8355, 0.5005, 0.0148], ["N", 0.0014, 0.8368, 0.0141], ["N", 0.0008, 0.3325, 0.0148], ["Ga", 0.1668, 0.6679, 0.057], ["Ga", 0.3325, 0.0003, 0.057], ["Ga", 0.1683, 0.1683, 0.0574], ["Ga", 0.334, 0.5009, 0.0572], ["Ga", 0.5005, 0.8333, 0.058], ["Ga", 0.5002, 0.3341, 0.0564], ["Ga", 0.6678, 0.6666, 0.0579], ["Ga", 0.8324, 0.9993, 0.0587], ["Ga", 0.6664, 0.1668, 0.0574], ["Ga", 0.8335, 0.5002, 0.0574], ["Ga", 0.0001, 0.8328, 0.0572], ["Ga", 0.0006, 0.3336, 0.0576], ["N", 0.0, 0.5, 0.0716], ["N", 0.1667, 0.8333, 0.0716], ["N", 0.0, 0.0, 0.0716], ["N", 0.1667, 0.3333, 0.0716], ["N", 0.3333, 0.6667, 0.0716], ["N", 0.3333, 0.1667, 0.0716], ["N", 0.5, 0.5, 0.0716], ["N", 0.6667, 0.8333, 0.0716], ["N", 0.5, 0.0, 0.0716], ["N", 0.6667, 0.3333, 0.0716], ["N", 0.8333, 0.6667, 0.0716], ["N", 0.8333, 0.1667, 0.0716], ["Ga", 0.0, 0.5, 0.1149], ["Ga", 0.1667, 0.8333, 0.1149], ["Ga", 0.0, 0.0, 0.1149], ["Ga", 0.1667, 0.3333, 0.1149], ["Ga", 0.3333, 0.6667, 0.1149], ["Ga", 0.3333, 0.1667, 0.1149], ["Ga", 0.5, 0.5, 0.1149], ["Ga", 0.6667, 0.8333, 0.1149], ["Ga", 0.5, 0.0, 0.1149], ["Ga", 0.6667, 0.3333, 0.1149], ["Ga", 0.8333, 0.6667, 0.1149], ["Ga", 0.8333, 0.1667, 0.1149], ["N", 0.1667, 0.6667, 0.129], ["N", 0.3333, 1.0, 0.129], ["N", 0.1667, 0.1667, 0.129], ["N", 0.3333, 0.5, 0.129], ["N", 0.5, 0.8333, 0.129], ["N", 0.5, 0.3333, 0.129], ["N", 0.6667, 0.6667, 0.129], ["N", 0.8333, 1.0, 0.129], ["N", 0.6667, 0.1667, 0.129], ["N", 0.8333, 0.5, 0.129], ["N", 0.0, 0.8333, 0.129], ["N", 1.0, 0.3333, 0.129], ["Ga", 0.1667, 0.6667, 0.1723], ["Ga", 0.3333, 1.0, 0.1723], ["Ga", 0.1667, 0.1667, 0.1723], ["Ga", 0.3333, 0.5, 0.1723], ["Ga", 0.5, 0.8333, 0.1723], ["Ga", 0.5, 0.3333, 0.1723], ["Ga", 0.6667, 0.6667, 0.1723], ["Ga", 0.8333, 1.0, 0.1723], ["Ga", 0.6667, 0.1667, 0.1723], ["Ga", 0.8333, 0.5, 0.1723], ["Ga", 0.0, 0.8333, 0.1723], ["Ga", 1.0, 0.3333, 0.1723], ["N", 0.0, 0.5, 0.1864], ["N", 0.1667, 0.8333, 0.1864], ["N", 0.0, 0.0, 0.1864], ["N", 0.1667, 0.3333, 0.1864], ["N", 0.3333, 0.6667, 0.1864], ["N", 0.3333, 0.1667, 0.1864], ["N", 0.5, 0.5, 0.1864], ["N", 0.6667, 0.8333, 0.1864], ["N", 0.5, 0.0, 0.1864], ["N", 0.6667, 0.3333, 0.1864], ["N", 0.8333, 0.6667, 0.1864], ["N", 0.8333, 0.1667, 0.1864], ["Ga", 0.0, 0.5, 0.2297], ["Ga", 0.1667, 0.8333, 0.2297], ["Ga", 0.0, 0.0, 0.2297], ["Ga", 0.1667, 0.3333, 0.2297], ["Ga", 0.3333, 0.6667, 0.2297], ["Ga", 0.3333, 0.1667, 0.2297], ["Ga", 0.5, 0.5, 0.2297], ["Ga", 0.6667, 0.8333, 0.2297], ["Ga", 0.5, 0.0, 0.2297], ["Ga", 0.6667, 0.3333, 0.2297], ["Ga", 0.8333, 0.6667, 0.2297], ["Ga", 0.8333, 0.1667, 0.2297], ["N", 0.1667, 0.6667, 0.2439], ["N", 0.3333, 1.0, 0.2439], ["N", 0.1667, 0.1667, 0.2439], ["N", 0.3333, 0.5, 0.2439], ["N", 0.5, 0.8333, 0.2439], ["N", 0.5, 0.3333, 0.2439], ["N", 0.6667, 0.6667, 0.2439], ["N", 0.8333, 1.0, 0.2439], ["N", 0.6667, 0.1667, 0.2439], ["N", 0.8333, 0.5, 0.2439], ["N", 0.0, 0.8333, 0.2439], ["N", 1.0, 0.3333, 0.2439], ["H", 0.3333, 1.0, 0.2664], ["H", 0.1667, 0.1667, 0.2664], ["H", 0.3333, 0.5, 0.2664], ["H", 0.5, 0.8333, 0.2664], ["H", 0.6667, 0.6667, 0.2664], ["H", 0.6667, 0.1667, 0.2664], ["H", 0.8333, 0.5, 0.2664], ["H", 0.0, 0.8333, 0.2664], ["H", 1.0, 0.3333, 0.2664], ["O", 0.1353, 0.3466, 0.661], ["Lu", 0.2101, 0.8104, 0.7472], ["Lu", 0.0434, 0.5662, 0.8556], ["O", 0.4919, 0.0079, 0.659], ["O", 0.084, 0.123, 0.7106], ["O", 0.007, 0.6814, 0.7145], ["O", 0.6325, 0.2114, 0.7263], ["O", 0.4021, 0.8432, 0.9158], ["O", 0.884, 0.1574, 0.8284], ["O", 0.4787, 0.4992, 0.664], ["O", 0.881, 0.1934, 0.6594], ["Lu", 0.357, 0.6523, 0.8244], ["O", 0.1656, 0.4751, 0.8453], ["Lu", 0.8284, 0.6131, 0.8034], ["O", 0.7543, 0.8606, 0.8587], ["O", 0.9023, 0.7731, 0.8952], ["O", 0.334, 0.1751, 0.9574], ["O", 0.9814, 0.5362, 0.8047], ["O", 0.5657, 0.2132, 0.8339], ["Lu", 0.914, 0.2116, 0.8781], ["Lu", 0.843, 0.0085, 0.6882], ["O", 0.4242, 0.2844, 0.7165], ["O", 0.3481, 0.704, 0.9594], ["O", 0.6842, 0.8286, 0.6622], ["B", 0.4124, 0.8324, 0.9455], ["Lu", 0.0365, 0.9542, 0.8659], ["O", 0.8215, 0.6282, 0.6615], ["Lu", 0.6948, 0.6516, 0.8774], ["O", 0.2869, 0.4723, 0.7956], ["Lu", 0.9237, 0.9271, 0.7544], ["O", 0.8237, 0.1228, 0.962], ["O", 0.1517, 0.0107, 0.9075], ["O", 0.0092, 0.7562, 0.8371], ["Lu", 0.7983, 0.2867, 0.8095], ["O", 0.1566, 0.6008, 0.7665], ["O", 0.5271, 0.7345, 0.7872], ["B", 0.629, 0.6983, 0.7865], ["Lu", 0.6751, 0.1475, 0.9312], ["O", 0.4783, 0.9636, 0.9602], ["O", 0.4623, 0.6206, 0.8611], ["O", 0.3111, 0.958, 0.7083], ["O", 0.1226, 0.3615, 0.9025], ["O", 0.7605, 0.5475, 0.7219], ["O", 0.077, 0.1615, 0.8627], ["B", 0.894, 0.651, 0.7326], ["O", 0.1806, 0.3579, 0.9599], ["O", 0.6844, 0.4796, 0.9043], ["O", 0.9731, 0.3461, 0.7007], ["O", 0.2234, 0.9709, 0.8362], ["Lu", 0.5082, 0.3625, 0.8149], ["O", 0.9829, 0.0273, 0.9629], ["B", 0.4813, 0.7575, 0.7162], ["O", 0.2265, 0.7574, 0.8309], ["Lu", 0.6663, 0.3164, 0.8744], ["Lu", 0.1668, 0.2141, 0.9261], ["O", 0.5261, 0.6654, 0.7223], ["O", 0.3622, 0.3366, 0.9063], ["O", 0.1607, 0.8184, 0.6598], ["Lu", 0.6079, 0.0314, 0.7475], ["O", 0.3184, 0.3077, 0.8341], ["O", 0.1629, 0.8618, 0.9578], ["Lu", 0.599, 0.3615, 0.7481], ["Lu", 0.0144, 0.255, 0.7386], ["Lu", 0.1195, 0.2741, 0.8151], ["O", 0.0686, 0.1409, 0.7756], ["Lu", 0.5192, 0.363, 0.9349], ["O", 0.5592, 0.8937, 0.7085], ["O", 0.5344, 0.5519, 0.959], ["O", 0.5155, 0.1799, 0.9105], ["O", 0.6688, 0.3275, 0.6631], ["O", 0.6613, 0.8085, 0.9613], ["O", 0.9109, 0.7045, 0.7603], ["O", 0.6069, 0.5658, 0.7841], ["O", 0.7175, 0.4035, 0.7869], ["O", 0.6552, 0.0788, 0.7929], ["Lu", 0.2942, 0.4065, 0.8706], ["O", 0.8511, 0.6651, 0.9595], ["Lu", 0.2908, 0.325, 0.6876], ["Lu", 0.0851, 0.9216, 0.6929], ["O", 0.1276, 0.9501, 0.7459], ["Lu", 0.1668, 0.5249, 0.9322], ["B", 0.1548, 0.8295, 0.8335], ["O", 0.8231, 0.3207, 0.9094], ["Lu", 0.8719, 0.5151, 0.9293], ["O", 0.769, 0.8092, 0.7912], ["B", 0.9975, 0.3345, 0.6699], ["Lu", 0.3236, 0.0105, 0.9271], ["Lu", 0.2507, 0.1728, 0.75], ["B", 0.9025, 0.0759, 0.9478], ["O", 0.3959, 0.9245, 0.7705], ["O", 0.86, 0.3658, 0.8538], ["O", 0.4262, 0.2333, 0.7772], ["Lu", 0.9795, 0.8545, 0.9364], ["O", 0.3349, 0.7069, 0.7188], ["Lu", 0.4404, 0.0075, 0.8149], ["O", 0.0084, 0.4972, 0.961], ["O", 0.6907, 0.0617, 0.8901], ["O", 0.3192, 0.1697, 0.6621], ["Lu", 0.8582, 0.4758, 0.6864], ["B", 0.0469, 0.5034, 0.7829], ["Lu", 0.7202, 0.9501, 0.8192], ["O", 0.2431, 0.3723, 0.7329], ["O", 0.9261, 0.085, 0.9187], ["Lu", 0.3387, 0.8324, 0.6804], ["O", 0.5919, 0.696, 0.9155], ["O", 0.988, 0.9813, 0.6597], ["Lu", 0.5653, 0.8459, 0.8827], ["O", 0.9912, 0.3598, 0.7784], ["O", 0.9949, 0.4581, 0.6561], ["O", 0.8207, 0.0523, 0.7375], ["O", 0.6907, 0.5139, 0.8429], ["O", 0.0619, 0.5985, 0.9026], ["B", 0.597, 0.6861, 0.9454], ["Lu", 0.4908, 0.168, 0.6878], ["Lu", 0.6745, 0.6597, 0.6882], ["O", 0.6796, 0.3304, 0.9593], ["O", 0.8607, 0.8385, 0.7107], ["O", 0.5134, 0.8842, 0.8386], ["Lu", 0.3377, 0.5624, 0.7549]]}, "definitions": "The barrier for holes is the channel's valence edge less the insulator's, and that for electrons is the insulator's conduction edge less the channel's. By our own rule, the glass's valence edge passes over one filled level for every 20 anions, which in oxides usually puts it 0.2 to 0.7 eV under the highest, and with nitrogen can put it further. Its conduction edge passes over up to as many empty levels that are spread over fewer than ten atoms.", "run_times": ["r²SCAN and HSE06 on the channel's crystal (4 atoms): 11 s on 16 vCPUs (Intel Xeon).", "melt, quench and vibrations of the glass with PET-MAD, 6 runs (100 atoms): 1,889 to 2,321 s each on 4 vCPUs (AMD EPYC).", "r²SCAN relaxation of the glass in the DFT code, 6 runs (100 atoms): 210 to 1,220 s each on 16 vCPUs (AMD EPYC, Intel Xeon).", "levels of the glass in the DFT code, once with HSE06 and twice with dielectric-dependent PBE0, 6 runs (100 atoms): 489 to 1,561 s each on 16 vCPUs (Intel Xeon).", "melt and quench of the insulator on the channel with PET-MAD, 10 runs (287 atoms): 916 to 2,690 s each on 16 vCPUs (AMD EPYC, Intel Xeon).", "r²SCAN relaxation of the stack in the DFT code, 10 runs (377 atoms): 403 to 1,045 s each on 16 vCPUs (Intel Xeon)."]}